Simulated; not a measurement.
{"formula": "C4H14MnN8O6", "space_group": "P-1", "property": "band gap", "method": {"name": "HSE06, without phonons or spin–orbit coupling", "program": "dft", "known_error": "In our tests on eight chalcogenides of divalent manganese, HSE06 missed the measured gap by 0.3 eV on average, and was about 1 eV too narrow in the one oxide."}, "notes": ["The least direct gap is taken within one spin.", "HSE06 can hold up moments and open a false gap in a compound that is really a metal, as many with one d electron or a mixed valence are.", "Coordinates of k are in the reciprocal axes of the conventional cell.", "The remaining notes are on the crystal's structure and ground state.", "r²SCAN+rVV10 can choose the wrong magnetic order, or give one to a crystal that really has none."], "caution": "The crystal's structure or ground state is in some doubt; see the notes after the results.", "values": {"band_gap_eV": 2.14, "gap_type": "indirect", "valence_top_at": "zone-boundary point k = (0.5, 0, 0)", "conduction_bottom_at": "zone-boundary point k = (0, 0.5, 0.5)", "least_direct_gap_eV": 2.18, "least_direct_gap_at": "zone-boundary point k = (0, 0.5, 0)"}, "structure": {"cell": {"a": 6.214, "b": 7.186, "c": 7.881, "alpha": 71.02, "beta": 74.94, "gamma": 69.89}, "sites": [["Mn", "1a", 0, 0, 0], ["C", "2i", 0.1387, 0.7059, 0.3706], ["C", "2i", 0.208, 0.1317, 0.555], ["O", "2i", 0.1432, 0.1863, 0.069], ["O", "2i", 0.3572, 0.7915, 0.9362], ["O", "2i", 0.3315, 0.4672, 0.8327], ["N", "2i", 0.0473, 0.1672, 0.7042], ["N", "2i", 0.0989, 0.6667, 0.5517], ["N", "2i", 0.1232, 0.2295, 0.3997], ["N", "2i", 0.4294, 0.0067, 0.5737], ["H", "2i", 0.1466, 0.1966, 0.1912], ["H", "2i", 0.1893, 0.304, 0.9783], ["H", "2i", 0.3049, 0.6398, 0.2959], ["H", "2i", 0.2541, 0.5312, 0.7219], ["H", "2i", 0.3211, 0.5833, 0.8764], ["H", "2i", 0.4703, 0.7364, 0.0187], ["H", "2i", 0.4307, 0.8609, 0.8162]], "relaxed_in": "r²SCAN+rVV10", "starting_structure": "a measured one from the Crystallography Open Database"}, "ground_state": {"method": "r²SCAN+rVV10", "program": "dft", "energy_above_hull_meV_per_atom": 185, "band_gap_eV": 0.49, "magnetic_order": "ferromagnetic", "kind_of_order_is_decided_in_this_method": false}, "notes_on_the_results": {"notes": ["Both edges belong to the majority spin.", "The remaining notes are on the crystal's structure and ground state.", "The magnetic order is undecided, since the lowest states are too close to rank with confidence.", "The gap depends on the order: in r²SCAN+rVV10 and on the same k-points, another state, with opposed spins and no net moment, has a gap that is 0.08 eV wider."]}, "run_times": {"this_property": ["HSE06 single point with band energies (33 atoms, 24 k-points, bands at 6 k-points, spin-polarised): 57 s on 16 vCPUs (AMD EPYC)."]}}